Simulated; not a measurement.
{"material": "amorphous Ge₂₆Te₄₀Se₃₄", "family": "selector and phase-change alloys", "design": {"base": "Te", "second": "Ge", "second_percent": 26, "third": "Se", "third_percent": 34, "fourth": null, "fourth_percent": 0}, "nominal_atomic_percent": {"Ge": 26.0, "Se": 34.0, "Te": 40.0}, "method": "One cell of this glass, which learned potentials quenched from the melt and DFT then relaxed. One cell's values scatter about the glass's. The melts were cooled under a load, which was chosen to bring six trial glasses near their measured densities. So fast a quench leaves more disorder than a real glass has, and the composition may really crystallise or unmix. VASP then calculated the cells in r²SCAN+rVV10 at one k-point, without spin. A cell counts as relaxed if no force is over 0.15 eV/Å. A learned potential proposes how the ions follow a strain or a field, and directions in which it slides are pinned. That can leave one cell's modulus a fifth too high. The moduli are Voigt's averages, an upper bound. Neighbours are counted within 0.4 Å of the sum of their covalent radii but not across four-membered rings, and their means are over the atoms. The mean bond length averages each kind of bond's median. The formation energy is from the elements' crystals and molecules, whose runs had their own cutoff and k-meshes, with no correction. The electrons' responses are plain r²SCAN's. The spectrum is of independent electrons on a finer mesh, with the empty bands raised by HSE06's shift. Tauc's line is fitted where α is 100,000 to 400,000 per cm. The index is at 1550 nm, from that spectrum alone. The index leaves out the defects' absorption, below the Tauc gap or under 0.25 eV in r²SCAN. A nearly gapless cell's index can be a fifth from the others'.", "check_against_measurements": {"summary": "Against measurements on chalcogenide films and glasses, this method's mean error, and its root-mean-square error in a change, were: density 3% low and 4% (32 cases, and 1 with no value); Young's modulus 14% low and 20% (32 cases); index 7% high and 11% (18 cases); dielectric constant κ 4% high and 24% (8 cases, and 2 with no value); Tauc gap 22% low and 29% (27 cases). Over amorphous materials of all sorts, they were 1% high and 2% for 50 bond lengths, and 1% high and 13% for 53 coordination numbers. Between like materials the Tauc gap did no better than predicting no change. There were too few cases to judge dielectric constant κ. No formation energy or thermal conductivity was compared.", "properties": {"density": {"bar": "met", "least_change_taken_as_resolved": "10%"}, "Young's modulus": {"bar": "missed, with an error in a change of 20%, against a bar of 13% and 44% for predicting no change", "least_change_taken_as_resolved": "22%"}, "refractive index": {"bar": "missed, with an error in a change of 11%, against a bar of 3.5% and 22% for predicting no change", "least_change_taken_as_resolved": "13%"}, "mean bond length": {"bar": "missed, with an error in a change of 2.7% among films, against a bar of 2% and 22% for predicting no change", "least_change_taken_as_resolved": "4%"}, "mean coordination number": {"bar": "missed, with an error in a change of 13% (15% among films), against a bar of 10% and 69% for predicting no change", "least_change_taken_as_resolved": "17%"}}, "failed": {"Tauc gap, between like materials": "an error in a change of 29%, against a bar of 9% and 24% for predicting no change"}}, "atoms_in_the_cell": {"Ge": 26, "Se": 34, "Te": 40}, "density_g_per_cm3": 4.846, "youngs_modulus_gpa": 17.245, "mean_coordination": 2.54, "mean_bond_length_angstrom": 2.524, "formation_energy_ev_per_atom": -0.061, "bulk_modulus_gpa": 13.165, "shear_modulus_gpa": 6.728, "failures": [], "structure_from_the_learned_potential": {"cubic_cell_side_angstrom": 14.903, "positions_angstrom": {"Ge": [[12.965, 2.858, 11.025], [12.852, 8.66, 2.729], [0.901, 14.838, 7.639], [7.522, 3.369, 0.575], [8.831, 4.545, 5.988], [6.769, 13.814, 10.647], [3.413, 5.72, 7.057], [6.975, 11.796, 0.924], [1.805, 7.263, 11.214], [9.571, 9.197, 10.525], [6.524, 10.433, 12.466], [1.579, 9.001, 2.661], [9.918, 13.027, 5.255], [11.134, 2.598, 8.476], [6.802, 12.337, 4.555], [3.676, 2.106, 6.47], [12.352, 12.294, 2.532], [1.871, 8.448, 7.413], [13.644, 6.189, 12.949], [6.527, 0.074, 7.299], [4.448, 13.697, 6.841], [14.338, 13.667, 14.642], [6.465, 0.879, 12.947], [10.282, 3.71, 3.279], [14.549, 2.365, 0.384], [12.704, 14.477, 6.929]], "Se": [[2.611, 3.529, 2.105], [7.081, 1.168, 1.487], [8.189, 14.471, 8.856], [9.828, 3.898, 0.941], [13.845, 14.69, 9.019], [11.209, 1.374, 6.432], [1.805, 2.135, 7.942], [5.52, 12.716, 2.601], [11.237, 12.585, 7.189], [14.573, 9.342, 1.271], [7.781, 14.49, 5.207], [0.928, 3.089, 13.348], [10.423, 5.762, 4.592], [14.459, 6.59, 10.745], [7.361, 9.465, 1.274], [12.297, 10.545, 4.135], [12.229, 4.267, 12.805], [13.042, 3.933, 8.872], [5.29, 0.532, 0.101], [8.172, 14.157, 12.504], [3.571, 4.137, 5.248], [6.02, 5.012, 1.43], [9.129, 3.858, 8.233], [5.321, 11.581, 6.232], [8.386, 2.816, 4.408], [5.495, 11.993, 13.946], [3.613, 0.166, 5.052], [8.79, 11.048, 4.485], [14.662, 14.422, 5.56], [1.136, 6.177, 7.66], [4.965, 0.367, 11.171], [14.585, 12.899, 1.982], [11.042, 11.656, 0.618], [5.877, 2.314, 7.446]], "Te": [[12.665, 0.747, 14.629], [2.024, 14.001, 14.243], [7.83, 7.277, 3.783], [3.592, 8.647, 1.022], [3.204, 5.013, 11.195], [11.025, 7.566, 1.202], [13.591, 4.43, 1.642], [5.606, 9.031, 3.165], [5.595, 7.984, 12.635], [2.655, 13.154, 8.621], [3.988, 4.252, 0.069], [5.932, 11.406, 10.101], [12.0, 8.192, 13.6], [12.12, 9.748, 10.391], [9.089, 6.632, 10.701], [9.109, 10.609, 12.663], [8.013, 6.856, 13.219], [7.281, 3.33, 12.879], [7.034, 6.381, 6.326], [0.224, 1.452, 11.546], [4.093, 8.053, 6.049], [9.11, 13.341, 0.955], [10.007, 7.922, 7.322], [1.552, 8.59, 13.5], [0.817, 6.061, 14.545], [4.962, 5.532, 9.197], [0.167, 12.23, 11.018], [2.374, 11.756, 12.56], [8.436, 10.006, 8.326], [1.469, 1.242, 1.941], [12.692, 2.771, 3.664], [1.288, 6.72, 3.822], [0.29, 10.179, 6.216], [12.678, 8.516, 7.946], [11.366, 14.449, 3.611], [13.536, 6.841, 4.502], [2.124, 10.952, 4.337], [10.866, 1.334, 10.702], [13.175, 11.994, 13.023], [2.684, 9.215, 9.769]]}}, "structure_relaxed_by_dft": {"cubic_cell_side_angstrom": 14.913, "positions_angstrom": {"Ge": [[12.917, 2.886, 11.01], [12.701, 8.576, 2.649], [0.901, 14.875, 7.69], [7.66, 3.345, 0.764], [8.831, 4.554, 5.838], [6.775, 13.789, 10.749], [3.417, 5.71, 7.014], [6.972, 11.696, 0.987], [1.757, 7.111, 11.169], [9.529, 9.107, 10.552], [6.447, 10.358, 12.552], [1.28, 9.351, 2.646], [9.978, 12.956, 5.264], [11.041, 2.633, 8.431], [6.843, 12.259, 4.616], [3.648, 2.102, 6.524], [12.4, 12.216, 2.444], [1.957, 8.471, 7.398], [13.679, 6.177, 12.909], [6.504, 0.003, 7.321], [4.442, 13.647, 6.865], [14.37, 13.634, 14.545], [6.588, 0.87, 13.073], [10.514, 3.593, 3.307], [14.703, 2.378, 0.327], [12.704, 14.533, 6.952]], "Se": [[2.668, 3.698, 2.03], [6.998, 1.206, 1.689], [8.155, 14.384, 8.89], [10.031, 3.665, 0.966], [13.832, 14.725, 9.049], [11.168, 1.364, 6.404], [1.741, 2.194, 7.944], [5.624, 12.751, 2.653], [11.295, 12.604, 7.212], [14.343, 9.308, 1.14], [7.812, 14.416, 5.249], [0.965, 3.069, 13.222], [10.639, 5.604, 4.656], [14.409, 6.483, 10.657], [7.213, 9.335, 1.228], [12.263, 10.495, 4.079], [12.262, 4.249, 12.857], [12.909, 4.013, 8.879], [5.336, 0.559, 0.16], [8.231, 14.109, 12.579], [3.569, 4.095, 5.241], [6.351, 5.136, 1.654], [9.036, 3.869, 8.12], [5.252, 11.517, 6.211], [8.547, 2.709, 4.34], [5.505, 12.009, 14.017], [3.537, 0.147, 5.128], [8.824, 10.931, 4.595], [14.671, 14.42, 5.606], [1.139, 6.206, 7.575], [5.06, 0.438, 11.294], [14.639, 12.8, 1.857], [11.072, 11.694, 0.5], [5.818, 2.243, 7.571]], "Te": [[12.765, 0.761, 14.712], [2.017, 13.986, 14.02], [7.732, 7.819, 3.997], [3.134, 10.246, 1.141], [3.126, 4.837, 11.021], [10.886, 7.5, 1.111], [13.825, 4.391, 1.767], [5.205, 8.777, 2.802], [5.552, 7.877, 12.761], [2.736, 13.295, 8.791], [4.201, 4.77, 0.304], [5.894, 11.388, 10.187], [12.008, 8.168, 13.577], [12.091, 9.655, 10.423], [9.072, 6.536, 10.755], [9.042, 10.533, 12.671], [8.038, 6.84, 13.286], [7.45, 3.293, 13.085], [6.988, 6.351, 6.225], [0.126, 1.427, 11.498], [4.125, 8.016, 5.941], [9.102, 13.245, 1.079], [9.94, 7.734, 7.442], [1.733, 8.464, 13.405], [0.88, 6.073, 14.508], [4.952, 5.561, 9.161], [0.219, 12.113, 10.837], [2.37, 11.672, 12.455], [8.364, 9.846, 8.343], [1.752, 1.295, 1.746], [12.933, 2.659, 3.698], [1.386, 6.984, 3.682], [0.341, 10.343, 6.596], [12.475, 8.815, 7.79], [11.445, 14.361, 3.595], [13.643, 6.889, 4.448], [1.79, 11.152, 4.426], [10.806, 1.362, 10.66], [13.163, 12.107, 12.802], [2.841, 9.029, 9.788]]}}, "run_times": ["melt and quench on a learned NEP in LAMMPS, and an anneal on PET-MAD-S 1.6, 6 runs (100 atoms): 653 to 750 s each on 4 vCPUs (Intel Xeon).", "r²SCAN+rVV10 relaxation in VASP, 6 runs (100 atoms): 581 to 1,576 s each on 16 vCPUs (AMD EPYC, Intel Xeon).", "r²SCAN response to a field in VASP, 2 runs (100 atoms): 2,668 to 3,397 s each on 16 vCPUs (AMD EPYC).", "r²SCAN+rVV10 force constants in VASP, 2 runs (100 atoms): 754 to 819 s each on 16 vCPUs (AMD EPYC).", "r²SCAN+rVV10 elastic constants in VASP, 6 runs (100 atoms): 766 to 2,098 s each on 16 vCPUs (AMD EPYC, Intel Xeon).", "HSE06 levels in VASP, 4 runs (100 atoms): 221 to 1,354 s each on 16 vCPUs (AMD EPYC).", "r²SCAN optical spectrum in VASP, 4 runs (100 atoms): 462 to 863 s each on 16 vCPUs (AMD EPYC, Intel Xeon).", "r²SCAN response to a field in VASP, with no result, 2 runs: 526 to 8,343 s each on 16 vCPUs (AMD EPYC)."]}